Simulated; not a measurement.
{"formula": "Co3FeSe4", "space_group": "Cm", "property": "electric field gradients and quadrupole couplings", "method": {"name": "r²SCAN", "program": "dft", "known_error": "In our tests on 74 crystals, none a known magnet or with a U, 83 quadrupole couplings lay typically 10% from the measured ones, but small ones can be far off, and in four salts with nearly degenerate d orbitals Fe's Mössbauer splittings were mostly 1.6 to 3 times too large."}, "notes": ["The gradients are for atoms at rest. Vzz is the tensor's principal value of largest size. A coupling is the size of eQVzz/h, for the isotope's tabulated quadrupole moment Q (Stone, IAEA, INDC(NDS)-0833, 2021). A site's number counts its element's sites in the structure's order.", "The gradients are those of the magnetic state, whose order, uneven filling of the orbitals or slight distortion can give a site a gradient or an asymmetry that the structure's symmetry forbids. Where it makes a site's atoms differ, the largest is given. An NQR line leaves out the hyperfine field of that order, which would split it.", "The remaining notes are on the crystal's structure and ground state.", "r²SCAN can give a metal moments that are too large, or that the real one lacks, and can choose the wrong order."], "caution": "Some of these results are doubtful; see the notes after them.", "values": {"sites": {"Co1": {"Vzz_1e21_V_per_m2": 4.37, "asymmetry": 0.15, "Vzz_axis": "at 45° to its shortest bond (to Se)", "isotope": "59Co", "quadrupole_coupling_size_MHz": 44.4, "highest_NQR_line_MHz": 9.49}, "Co2": {"Vzz_1e21_V_per_m2": 1.92, "asymmetry": 0.05, "Vzz_axis": "along c", "isotope": "59Co", "quadrupole_coupling_size_MHz": 19.5, "highest_NQR_line_MHz": 4.19}, "Fe": {"Vzz_1e21_V_per_m2": -2.25, "asymmetry": 0.41}, "Se1": {"Vzz_1e21_V_per_m2": -2.96, "asymmetry": 0.97}, "Se2": {"Vzz_1e21_V_per_m2": -3.68, "asymmetry": 0.08}, "Se3": {"Vzz_1e21_V_per_m2": -3.61, "asymmetry": 0.73}}}, "structure": {"cell": {"a": 7.896, "b": 7.897, "c": 5.4, "beta": 91.39}, "sites": [["Co", "2a", 0, 0, 0], ["Co", "4b", 0.2312, 0.2527, 0.4992], ["Fe", "2a", 0.9783, 0, 0.5001], ["Se", "2a", 0.2404, 0, 0.747], ["Se", "2a", 0.7342, 0, 0.7578], ["Se", "4b", 0.4784, 0.2474, 0.2461]], "relaxed_in": "r²SCAN", "starting_structure": "a calculated one from the Alexandria database"}, "ground_state": {"method": "r²SCAN", "program": "dft", "energy_above_hull_meV_per_atom": 39, "magnetic_order": "ferrimagnetic", "kind_of_order_is_decided_in_this_method": false}, "notes_on_the_results": {"notes": ["By Löwdin's projections, Co1's d orbitals hold 7.67 electrons, and dxy + dx²−y² − (dxz + dyz)/2 − dz² is +0.24, with z along the axis of Vzz; Co2's d orbitals hold 7.59 electrons, and dxy + dx²−y² − (dxz + dyz)/2 − dz² is +0.01, with z along the axis of Vzz. These counts move charge from anions to cations, so they compare only between sites with like neighbours, and to about 0.03 electron. A positive imbalance makes Vzz more positive, but uneven p orbitals, which aren't counted, often outweigh it.", "At Fe, Se1, Se2 and Se3, a coarser mesh of k-points may change the gradient by up to a quarter, or by 0.04 × 10²¹ V/m² where it is small.", "Where the asymmetry is near 1, Vzz's sign and axis say little.", "The remaining notes are on the crystal's structure and ground state.", "The crystal's relaxation began in space group P-43m with 8 atoms in the primitive cell, and didn't keep that symmetry.", "The magnetic order is undecided, since the lowest states are too close to rank with confidence.", "The ground state's bands, in r²SCAN, touch or overlap only slightly, and that functional can close a real gap."]}, "run_times": {"this_property": ["r²SCAN single point with electric field gradients, 2 runs (8 atoms, spin-polarised): 3.0 min (1,134 k-points) and 6.0 min (2,420 k-points) on 16 vCPUs (AMD EPYC).", "r²SCAN single point (8 atoms, 540 k-points, spin-polarised): 97 s on 16 vCPUs (AMD EPYC).", "Together these used 2.8 vCPU-hours."]}}